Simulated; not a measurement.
{"material": "amorphous SiO₂/largely crystalline HfO₂ with an oxide layer of Zr", "family": "dipole layers between amorphous silica and largely crystalline hafnia", "design": {"dopant": "Zr", "codopant": null, "share": 50}, "added_cations_1e14_per_cm2": {"Zr": 7.26}, "method": "Learned potentials made this structure. NEP89 quenched the two films, and PET-MAD relaxed them, and then, with every mass set to 25 u, melted the middle of the stack at 5000 K, held it at 3200 K for 4.5 ps, cooled it to 1400 K in 9 ps and then to 100 K, and relaxed it. r²SCAN at 500 eV (PAW, Γ point, dipole correction) then relaxed it for up to 12 steps, towards 0.12 eV/Å. Atoms tagged 0 stayed where the potentials put them, and those tagged 2 moved as one body. The undoped stacks' and crystalline oxides' values were calculated beforehand in the DFT code, with the same PAW files. A threshold shift is the vacuum step of a blank, which is the same stack with a layer of HfO₂, less this stack's.", "check_against_measurements": "This method missed its check: for six elements, differences between mean shifts were 0.32 V off, where 0.25 was allowed and predicting no change gives 0.44. That supports a large change's direction, and not its size. The other quantities are unchecked. No measured shift was compared for Zr.", "limits": "There is no silicon channel, gate metal or fixed charge, and the layer was put at the interface by hand. The potentials have no explicit long-range electrostatics. PET-MAD's energies favour large dipoles more than r²SCAN's do, so it probably exaggerates differences between layers. The slab's free faces can set its gap. The melt's height is fixed by an assumed volume for each oxide, which the added thickness mostly repeats.", "note": "This is one small glass. Its step scatters from glass to glass by 0.6 to 1.2 V, depending on the layer, so only the mean of many is a prediction. A state's shares are as the DFT code divides it among the atoms, and another division would give other shares.", "zero_of_the_shifts": "The blank only adds HfO₂ to HfO₂, which should shift nothing, yet its vacuum step lies 0.26 ± 0.05 V from that of the stack with no layer, for an unknown cause. So the zero of these shifts is unsure by about that much, and those from the blank were mostly more negative than the measured ones. This layer's mean shift is negative from the blank and positive from the stack with no layer, so the calculation doesn't show which way it moves a threshold.", "threshold_shift_of_all_cells_V": {"mean": -0.075, "standard_error": 0.065, "cells": 125, "mean_from_the_stack_with_no_layer": 0.199}, "r2SCAN": {"vacuum_step_hafnia_less_silica_eV": -2.327, "slab_gap_eV": 3.594, "highest_filled_state_shares": {"O": 0.96, "Si": 0.03, "Hf": 0.01, "Zr": 0.0}, "lowest_empty_state_shares": {"O": 0.36, "Si": 0.0, "Hf": 0.15, "Zr": 0.49}, "threshold_shift_V": 0.905, "largest_force_left_eV_per_angstrom": 0.107, "dopants": {"Zr": {"effective_coordination_number": 4.95, "oxygen_bond_angstrom": 2.063, "share_of_its_oxygens_on_Si": 0.29, "share_of_its_oxygens_on_Hf": 0.76}}, "Si_O_Si_bridges": 41, "oxygens_on_one_Si": 14, "O_O_bonds": 0}, "structure_from_the_learned_potentials": {"cell_angstrom": [10.5, 10.5, 29.0], "elements": "O O Si O O O O O O Si Si O Si Si Si O O O Si O O O Si O O O Si Si O O Si O O O Si O Si O O Si O O O O O Si O Si O Si Si O O Si Si Si O O O O O Si O O O O Si Si O O O O Hf Hf O Hf O O Hf O Hf O O Hf Hf O Hf O Hf O O O O O O Hf O O O O O Hf O Hf O O Hf Hf O O Hf O O O O O O O O O Hf O O O O Hf O O Hf Hf Hf O O Hf O Hf Hf O O O O O Hf O Zr O Zr O Zr O O O Zr O O Zr Zr Zr O O O O O O Zr O O O", "tags": "100001000111110101000100000111101001000111011101100111001001000100101010111212121111222121222211111122111121212122212122121122121111222222221122111111111111111111111111", "positions_angstrom": [[5.095, 4.538, 9.982], [2.27, 1.735, 8.246], [4.449, 5.534, 6.048], [8.019, 7.15, 5.055], [8.524, 3.012, 6.28], [0.326, 2.372, 10.222], [5.318, 6.712, 5.307], [0.569, 9.319, 8.496], [6.514, 10.289, 7.546], [1.863, 2.315, 9.685], [1.562, 0.568, 14.415], [5.535, 8.641, 9.356], [0.716, 6.251, 14.873], [3.024, 0.306, 11.872], [6.81, 8.898, 8.363], [6.352, 2.419, 11.538], [5.598, 1.404, 5.683], [8.312, 9.043, 8.998], [6.651, 0.181, 5.948], [6.735, 7.722, 7.253], [9.37, 0.597, 7.699], [4.324, 0.967, 12.604], [8.494, 4.187, 7.392], [1.124, 5.967, 8.171], [9.398, 8.479, 6.746], [2.342, 7.92, 7.024], [1.857, 1.486, 6.658], [9.885, 3.685, 10.016], [3.788, 8.536, 18.677], [7.87, 7.118, 12.898], [7.651, 3.206, 12.136], [7.057, 4.287, 8.093], [0.25, 5.034, 10.371], [2.818, 5.676, 5.954], [5.484, 4.293, 8.438], [8.709, 7.888, 15.327], [4.62, 2.615, 6.18], [8.17, 0.663, 5.511], [8.886, 5.684, 6.976], [4.336, 9.676, 9.768], [2.571, 1.411, 10.796], [9.412, 9.233, 13.13], [1.88, 10.378, 6.426], [2.856, 6.084, 10.363], [8.561, 2.14, 12.972], [1.653, 5.308, 9.584], [4.791, 5.529, 7.643], [4.134, 5.285, 11.086], [6.768, 0.018, 12.471], [1.972, 9.331, 7.659], [1.638, 6.504, 6.704], [8.542, 3.689, 10.865], [2.35, 10.264, 15.611], [9.092, 7.752, 13.67], [9.27, 1.555, 6.376], [6.573, 7.714, 5.633], [7.7, 10.482, 15.575], [0.367, 1.914, 6.099], [4.869, 4.063, 5.448], [5.222, 0.496, 10.196], [4.868, 2.918, 7.782], [9.285, 6.987, 6.094], [3.149, 9.836, 8.651], [10.411, 6.808, 13.598], [9.59, 3.572, 8.42], [6.321, 9.27, 5.161], [5.704, 0.962, 11.693], [9.541, 9.507, 8.002], [0.09, 9.401, 17.112], [3.066, 2.214, 5.861], [2.337, 3.844, 9.442], [0.346, 6.641, 5.703], [6.644, 1.481, 16.807], [4.789, 3.003, 19.97], [9.65, 8.524, 20.072], [3.13, 0.736, 22.407], [8.215, 8.502, 17.803], [8.379, 9.827, 21.929], [4.81, 10.237, 19.19], [6.628, 7.422, 23.942], [0.951, 7.907, 20.14], [6.75, 3.305, 20.21], [10.183, 5.994, 20.343], [6.272, 6.149, 13.524], [10.129, 5.983, 22.419], [3.125, 4.609, 23.892], [8.383, 3.318, 23.515], [5.845, 7.779, 14.774], [4.881, 8.57, 23.513], [5.876, 10.038, 17.405], [1.381, 7.099, 22.126], [4.878, 1.854, 22.122], [4.88, 7.101, 22.124], [3.127, 9.86, 23.875], [6.101, 8.626, 19.748], [8.415, 5.232, 19.785], [1.097, 7.074, 18.309], [3.507, 6.216, 17.338], [8.639, 5.965, 17.941], [8.984, 3.57, 18.759], [10.128, 7.421, 23.941], [3.13, 5.982, 22.419], [3.453, 0.962, 20.334], [5.194, 5.095, 16.592], [6.734, 0.589, 20.276], [10.187, 1.187, 20.277], [6.629, 5.986, 22.416], [2.548, 5.151, 18.636], [10.133, 2.169, 23.935], [4.628, 4.741, 18.938], [8.38, 8.573, 23.514], [1.845, 0.016, 12.94], [8.384, 4.578, 21.936], [1.384, 1.853, 22.117], [1.375, 9.825, 21.928], [3.095, 0.331, 17.927], [6.632, 9.865, 23.885], [5.941, 6.905, 17.469], [4.885, 9.826, 21.929], [10.134, 4.611, 23.893], [1.6, 1.239, 19.389], [3.13, 2.166, 23.942], [6.67, 6.104, 20.265], [1.192, 7.513, 15.795], [4.875, 4.575, 21.936], [4.879, 3.318, 23.517], [5.154, 1.773, 18.414], [6.63, 4.612, 23.887], [6.777, 8.516, 16.27], [5.015, 6.936, 19.226], [9.817, 7.434, 17.04], [4.709, 5.056, 14.63], [8.378, 7.102, 22.124], [10.131, 0.734, 22.409], [6.629, 2.172, 23.938], [1.38, 8.569, 23.513], [6.629, 0.736, 22.41], [3.132, 7.419, 23.945], [10.129, 9.863, 23.884], [8.381, 1.853, 22.122], [2.987, 6.341, 20.186], [10.474, 0.695, 14.746], [1.382, 3.318, 23.515], [1.38, 4.574, 21.934], [3.194, 3.934, 14.044], [3.486, 3.678, 16.5], [3.408, 1.681, 16.434], [8.549, 2.365, 16.174], [8.344, 0.303, 13.62], [3.462, 9.417, 11.138], [8.298, 0.721, 18.277], [7.08, 5.438, 15.547], [9.815, 0.759, 16.704], [5.023, 6.275, 11.983], [0.831, 1.668, 17.564], [7.957, 9.39, 19.585], [8.312, 2.05, 19.856], [2.132, 8.934, 17.307], [7.142, 4.403, 13.032], [2.554, 3.179, 19.316], [10.143, 5.529, 15.927], [5.136, 1.566, 15.556], [2.311, 2.049, 14.606], [3.499, 4.171, 12.134], [8.378, 4.389, 16.547], [6.509, 3.587, 17.161], [1.486, 9.611, 19.242], [1.782, 5.178, 14.386]]}, "structure_after_r2SCAN": {"cell_angstrom": [10.5, 10.5, 29.0], "elements": "O O Si O O O O O O Si Si O Si Si Si O O O Si O O O Si O O O Si Si O O Si O O O Si O Si O O Si O O O O O Si O Si O Si Si O O Si Si Si O O O O O Si O O O O Si Si O O O O Hf Hf O Hf O O Hf O Hf O O Hf Hf O Hf O Hf O O O O O O Hf O O O O O Hf O Hf O O Hf Hf O O Hf O O O O O O O O O Hf O O O O Hf O O Hf Hf Hf O O Hf O Hf Hf O O O O O Hf O Zr O Zr O Zr O O O Zr O O Zr Zr Zr O O O O O O Zr O O O", "tags": "100001000111110101000100000111101001000111011101100111001001000100101010111212121111222121222211111122111121212122212122121122121111222222221122111111111111111111111111", "positions_angstrom": [[5.123, 4.572, 9.98], [2.27, 1.735, 8.246], [4.449, 5.534, 6.048], [8.019, 7.15, 5.055], [8.524, 3.012, 6.28], [0.359, 2.413, 10.236], [5.318, 6.712, 5.307], [0.569, 9.319, 8.496], [6.514, 10.289, 7.546], [1.888, 2.351, 9.673], [1.628, 0.708, 14.393], [5.538, 8.645, 9.36], [0.774, 6.378, 14.75], [3.096, 0.378, 11.852], [6.81, 8.898, 8.363], [6.397, 2.472, 11.454], [5.598, 1.404, 5.683], [8.311, 9.046, 8.999], [6.651, 0.181, 5.948], [6.735, 7.722, 7.253], [9.37, 0.597, 7.699], [4.414, 1.02, 12.566], [8.494, 4.187, 7.392], [1.124, 5.967, 8.171], [9.398, 8.479, 6.746], [2.342, 7.92, 7.024], [1.857, 1.486, 6.658], [9.914, 3.721, 10.004], [3.841, 8.654, 18.634], [7.902, 7.224, 12.794], [7.654, 3.294, 12.082], [7.057, 4.287, 8.093], [0.291, 5.054, 10.373], [2.818, 5.676, 5.954], [5.484, 4.293, 8.438], [8.756, 8.015, 15.208], [4.62, 2.615, 6.18], [8.17, 0.663, 5.511], [8.886, 5.684, 6.976], [4.352, 9.7, 9.748], [2.642, 1.491, 10.787], [9.474, 9.34, 13.024], [1.88, 10.378, 6.426], [2.878, 6.136, 10.322], [8.579, 2.275, 12.956], [1.68, 5.333, 9.57], [4.791, 5.529, 7.643], [4.159, 5.357, 11.04], [6.855, 0.081, 12.377], [1.972, 9.331, 7.659], [1.638, 6.504, 6.704], [8.569, 3.782, 10.843], [2.413, 10.407, 15.58], [9.138, 7.859, 13.552], [9.27, 1.555, 6.376], [6.573, 7.714, 5.633], [7.697, 10.607, 15.454], [0.367, 1.914, 6.099], [4.869, 4.063, 5.448], [5.255, 0.524, 10.142], [4.868, 2.918, 7.782], [9.285, 6.987, 6.094], [3.149, 9.836, 8.651], [10.453, 6.909, 13.474], [9.59, 3.572, 8.42], [6.321, 9.27, 5.161], [5.765, 1.011, 11.618], [9.541, 9.507, 8.002], [0.149, 9.512, 17.014], [3.066, 2.214, 5.861], [2.371, 3.874, 9.418], [0.346, 6.641, 5.703], [6.658, 1.618, 16.674], [4.845, 3.134, 19.866], [9.716, 8.551, 19.934], [3.176, 0.787, 22.287], [8.268, 8.615, 17.674], [8.425, 9.878, 21.808], [4.885, 10.342, 19.083], [6.674, 7.474, 23.821], [1.027, 7.909, 19.996], [6.81, 3.406, 20.085], [10.217, 6.036, 20.234], [6.303, 6.27, 13.436], [10.175, 6.034, 22.298], [3.171, 4.66, 23.772], [8.428, 3.37, 23.394], [5.846, 7.874, 14.704], [4.926, 8.621, 23.392], [5.896, 10.169, 17.267], [1.426, 7.15, 22.006], [4.924, 1.905, 22.001], [4.926, 7.153, 22.003], [3.173, 9.911, 23.755], [6.184, 8.727, 19.627], [8.45, 5.308, 19.653], [1.138, 7.127, 18.157], [3.626, 6.438, 17.249], [8.702, 6.055, 17.829], [9.041, 3.633, 18.652], [10.174, 7.473, 23.821], [3.175, 6.034, 22.298], [3.501, 1.0, 20.243], [5.295, 5.274, 16.511], [6.781, 0.682, 20.161], [10.216, 1.209, 20.159], [6.674, 6.037, 22.295], [2.66, 5.18, 18.383], [10.179, 2.22, 23.814], [4.713, 4.851, 18.81], [8.425, 8.624, 23.393], [1.918, 0.144, 12.931], [8.43, 4.629, 21.815], [1.429, 1.904, 21.996], [1.421, 9.876, 21.808], [3.144, 0.427, 17.87], [6.678, 9.916, 23.764], [6.04, 7.031, 17.401], [4.931, 9.877, 21.809], [10.18, 4.662, 23.772], [1.663, 1.268, 19.311], [3.175, 2.217, 23.821], [6.717, 6.188, 20.163], [1.246, 7.645, 15.664], [4.921, 4.626, 21.815], [4.925, 3.37, 23.396], [5.188, 1.903, 18.295], [6.676, 4.663, 23.766], [6.826, 8.65, 16.147], [5.052, 7.048, 19.134], [9.873, 7.548, 16.928], [4.768, 5.131, 14.582], [8.424, 7.153, 22.004], [10.177, 0.785, 22.288], [6.675, 2.223, 23.817], [1.426, 8.62, 23.392], [6.675, 0.788, 22.289], [3.178, 7.47, 23.824], [10.175, 9.914, 23.763], [8.427, 1.904, 22.001], [3.005, 6.375, 20.042], [10.53, 0.823, 14.689], [1.428, 3.369, 23.394], [1.426, 4.625, 21.813], [3.247, 4.037, 13.975], [3.396, 3.924, 16.596], [3.394, 1.891, 16.491], [8.588, 2.465, 16.078], [8.412, 0.412, 13.526], [3.504, 9.474, 11.138], [8.324, 0.824, 18.158], [7.158, 5.586, 15.443], [9.874, 0.875, 16.635], [5.023, 6.375, 11.926], [0.912, 1.758, 17.486], [8.038, 9.47, 19.468], [8.365, 2.132, 19.746], [2.208, 9.014, 17.2], [7.094, 4.49, 12.952], [2.665, 3.216, 19.19], [10.2, 5.657, 15.802], [5.082, 1.842, 15.516], [2.336, 2.205, 14.615], [3.526, 4.239, 12.083], [8.448, 4.498, 16.421], [6.578, 3.735, 17.056], [1.524, 9.654, 19.13], [1.855, 5.31, 14.293]]}, "run_times": ["melt and quench of 2 cells with the learned potential PET-MAD, 64 runs (168 atoms): 2,068 to 5,684 s each on 4 vCPUs (AMD EPYC, Intel Xeon).", "r²SCAN relaxation, 127 runs (168 atoms): 86 to 1,013 s each on 16 vCPUs (AMD EPYC, Intel Xeon).", "HSE06 single point, 4 runs (168 atoms): 453 to 601 s each on 16 vCPUs (AMD EPYC)."]}